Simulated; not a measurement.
{"property": "how strain changes a hop's barrier", "host": "polar Hf0.5Zr0.5O2 with its cations ordered", "formula": "HfZrO4", "defect": "an interstitial As", "symbol": "As_i", "method": "Plane-wave PAW DFT, in a supercell of 144 sites with one k-point away from Γ, Gaussian smearing of 0.01 eV and no symmetry, at 0 K and without vibrations, dispersion or spin–orbit coupling. The starts are the lowest form and the highest saddle of the lowest path for long-range travel that a search with elastic bands had found in r²SCAN, without strain and with an older build. r²SCAN relaxed the atoms to 0.005 eV/Å without strain, and to 0.01 at each strain of the series. The saddle, to twice those forces, came from a minimum-mode search that tested its curvature and order once but not its ends, and was mostly followed by relaxations across that mode and our own Newton steps along it. HSE06 and PBEsol each moved the atoms again, without strain. Each method has its own lattice and elastic constants, and its cutoff's middle is 570 eV in r²SCAN, 510 eV in HSE06 and 510 eV in PBEsol. Each relaxed cell was searched for lower electronic states. A strained one starts from the unstrained structure and magnetic order, so another form may come lower under strain. Dipoles come from the stress less the perfect supercell's, averaged over the defect's own symmetry. Charged formation energies have Kumagai and Oba's correction, with r²SCAN's static permittivity and its slope in the strain. Their dipoles take the band edge's own slope, in place of the program's estimated offset. A barrier is a plain difference of energies.", "known_error": "This kind missed its check against measurements. The main methods missed five measured migration volumes, all small, by 93% of their mean size on average. Only one was in a host with a gap, germanium, where r²SCAN has the right sign but over twice the size. No saddle's anisotropy was checked. A migration volume can depend on the supercell's size, mostly in oxides and Ge. In r²SCAN a larger supercell changed 13 of 77 migration volumes by over 10% and 0.5 Å³, with a median of 19% among those. Ten of them were among the 32 in oxides, and two among the five in Ge.", "definitions": "Strain and stress are positive in tension. The conventional cell's a lies along x and its b in the plane of x and y, and tensors are listed as xx, yy, zz, yz, xz and xy. The elastic dipole is minus the formation energy's slope in the strain, with the atoms' chemical potentials fixed. The relaxation volume is that energy's slope in the pressure, where 1 Å³ is 6.24 meV/GPa. It's the crystal's change of volume at a fixed number of sites. An atom's listed neighbours are only its nearest, and may leave out bonds that are over about a tenth longer. A charged defect's values depend on where its electrons go, and have the Fermi level tied to the valence band's top unless they name the conduction band. Where a strain splits either edge, dipoles and slopes take its mean. The barrier is the saddle's energy over the lowest form's, which needn't lie beside it, and leaves out the defect's formation. The migration dipole is the saddle's less the mean over the lowest form's orientations, and a positive migration volume means that pressure raises the barrier. Under biaxial strain the crystal is a film on the named plane with a free face, and under uniaxial stress a bar along the named direction with free sides, both by linear elasticity.", "notes": ["The search for this path had a lower r²SCAN barrier in a larger supercell, so the barrier here, and any rate from it, probably depends on the cell's size.", "Another form lay within 0.15 eV of the lowest, and could fall below it under strain.", "Another path's top lay within 0.15 eV of this saddle, and could come lower under strain.", "This charge needn't be the stable one at a given Fermi level.", "Without strain, one such path runs only along one line, or any equivalent one, and the search found none as low that spreads further.", "At a biaxial strain of -2% in r²SCAN, the lowest form may have changed its form, as an atom moved 0.40 Å.", "At a biaxial strain of -2% in r²SCAN, the saddle may have changed its form, as an atom moved 0.34 Å.", "At a biaxial strain of +2% in r²SCAN, the saddle may have changed its form, as an atom moved 0.42 Å and its energy is 22 meV higher than the stresses account for."], "host_crystal": {"space_group": "Pc", "a_b_c_Å": {"r²SCAN": [5.265, 5.051, 5.078], "HSE06": [5.256, 5.046, 5.072], "PBEsol": [5.242, 5.034, 5.056]}, "β_in_r²SCAN_degrees": 90.2, "volume_per_atom_Å3": {"r²SCAN": 11.25, "HSE06": 11.21, "PBEsol": 11.12}, "bulk_modulus_GPa": {"r²SCAN": 214, "HSE06": 215, "PBEsol": 215}, "elastic_constants_in_r²SCAN_GPa": {"C11": 374, "C12": 143, "C13": 108, "C15": -1, "C22": 404, "C23": 130, "C25": 3, "C33": 395, "C35": 2, "C44": 92, "C46": -2, "C55": 89, "C66": 130}, "band_gap_eV": {"r²SCAN": 4.47, "HSE06": 5.63, "PBEsol": 3.93}, "gap_under_pressure_meV_per_GPa": {"r²SCAN": 13.0, "HSE06": 10.9, "PBEsol": 14.0}}, "lowest_form": {"charge": -1, "net_spin_μB": 0, "structure_in_r²SCAN": {"point_group_within_0.1_Å": "1", "in_words": "One As has 1 O at 1.87 Å, 2 Hf at 2.48 to 2.61 Å and 1 Zr at 2.55 Å, and lies 0.71 Å from a site of O, which in the perfect crystal has 3 neighbours at a mean 2.11 Å. One O lies between the sites, with 1 As at 1.87 Å, 1 Hf at 2.12 Å, 1 Zr at 2.19 Å and 1 Zr at 2.51 Å. The host's other largest moves are Hf by 0.87 Å, O by 0.68 Å, O by 0.47 Å and O by 0.39 Å.", "nearest_atoms_Å": ["O 0.13 0.66 -0.65", "As -0.13 -0.66 0.65", "Hf 0.92 1.70 1.02", "Zr 0.52 -1.19 -1.76", "Hf -2.51 -0.84 1.33", "Zr -2.01 1.53 -1.64", "O 1.59 0.36 -2.68", "O -0.44 -3.00 -0.67", "O -1.45 -0.20 3.08"]}, "Bader_charges_and_volumes_in_r²SCAN": "As -0.31 e and 17.9 Å³; O -1.24 e and 10.4 Å³; the perfect host's Hf +2.73 e and 9.8 Å³; the perfect host's O -1.36 e and 12.0 Å³; the perfect host's Zr +2.70 e and 9.9 Å³", "elastic_dipole_eV": {"r²SCAN": [23.6, 36.1, 34.1, 2.8, -4.2, 2.3], "HSE06": [23.5, 36.0, 33.9, 3.2, -4.0, 2.7], "PBEsol": [22.5, 33.8, 32.7, 2.8, -3.8, 2.6]}, "relaxation_volume_Å3": {"r²SCAN": 23.1, "HSE06": 22.8, "PBEsol": 22.1}, "relaxation_volume_with_the_Fermi_level_at_the_conduction_band_Å3": {"r²SCAN": 21.0, "HSE06": 21.0, "PBEsol": 19.9}}, "saddle": {"charge": -1, "net_spin_μB": 0, "structure_in_r²SCAN": {"point_group_within_0.1_Å": "1", "in_words": "One As lies between the sites, with 1 O at 1.87 Å, 2 Zr at 2.40 to 2.46 Å and 1 Hf at 2.61 Å. One O has 1 As at 1.87 Å, 1 Hf at 2.03 Å and 1 Zr at 2.17 Å, and lies 0.80 Å from a site of O, which in the perfect crystal has 3 neighbours at a mean 2.11 Å. One O lies between the sites, with 2 Hf at 2.04 Å and 1 Zr at 2.33 Å. A site of O, which in the perfect crystal has 3 neighbours at a mean 2.11 Å, is empty, with 2 Hf at 2.13 to 2.18 Å and 1 Zr at 2.56 Å from its middle. The host's other largest moves are O by 0.78 Å, O by 0.55 Å, Zr by 0.53 Å and O by 0.47 Å.", "nearest_atoms_Å": ["O 0.48 -0.04 -2.27", "As 0.81 -0.45 -0.48", "O -0.60 0.32 1.88", "Hf 0.19 -1.52 -3.64", "Hf 0.14 -1.57 1.78", "Hf -2.43 1.21 1.66", "Zr -0.10 1.69 -1.10", "Zr -0.22 1.10 4.04", "O 2.01 -0.72 1.61", "O -2.17 0.35 3.76", "Zr 2.83 -1.75 -0.99", "O 0.56 -0.78 3.86"]}, "Bader_charges_and_volumes_in_r²SCAN": "As -0.29 e and 18.4 Å³; O -1.26 e and 10.8 Å³; O -1.33 e and 11.9 Å³", "elastic_dipole_eV": {"r²SCAN": [21.3, 27.3, 32.6, -3.9, -4.1, -11.5], "HSE06": [21.6, 28.3, 32.6, -4.1, -4.2, -12.2], "PBEsol": [21.3, 26.1, 30.6, -4.3, -4.1, -11.1]}, "relaxation_volume_Å3": {"r²SCAN": 20.2, "HSE06": 20.3, "PBEsol": 19.5}, "relaxation_volume_with_the_Fermi_level_at_the_conduction_band_Å3": {"r²SCAN": 18.1, "HSE06": 18.6, "PBEsol": 17.3}}, "hop": {"largest_moves_between_its_ends": "As by (2.6, 0.6, 0.0) Å and O by (-0.1, -0.1, -0.9) Å", "barrier_eV": {"r²SCAN": 0.64, "HSE06": 0.69, "PBEsol": 0.65}, "migration_dipole_eV": {"r²SCAN": [-2.3, -8.8, -1.4, -3.9, 0.1, -11.5], "HSE06": [-1.8, -7.7, -1.2, -4.1, -0.2, -12.2], "PBEsol": [-1.2, -7.6, -2.1, -4.3, -0.3, -11.1]}, "migration_volume_Å3": {"r²SCAN": -2.9, "HSE06": -2.4, "PBEsol": -2.6}, "slopes_of_the_barrier": {"meV_per_%_of_biaxial_strain": {"(0 0 1)": {"r²SCAN": 103, "HSE06": 88, "PBEsol": 75}}, "meV_per_%_of_strain_under_uniaxial_stress": {"[1 0 0]": {"r²SCAN": -6, "HSE06": -6, "PBEsol": -16}}}, "classical_rates_with_an_assumed_prefactor_of_1e13_per_s": {"at_400_°C": {"log10_of_hops_per_s": {"r²SCAN": 8.2, "HSE06": 7.8, "PBEsol": 8.1}, "factor_at_1_GPa_of_pressure": {"r²SCAN": 1.4, "HSE06": 1.3, "PBEsol": 1.3}, "range_of_the_methods_in_decades": 0.4}}}, "agreement_of_the_methods": "Each of the defect's volumes and slopes has 3 methods. Of the 7 that aren't close to zero, they agree on every sign, and their range is a median 7% of the largest size.", "series_in_r²SCAN": {"hydrostatic_pressure": {"volume_change_%": [-1.5, 0.0, 1.5], "pressure_GPa": [3.35, 0.0, -3.07], "lowest_form": {"mean_distance_from_As_to_its_1_nearest_O_Å": [1.87, 1.873, 1.877]}, "saddle": {"mean_distance_from_As_to_its_1_nearest_O_Å": [1.854, 1.869, 1.887]}, "barrier_eV": [0.576, 0.635, 0.695]}, "biaxial_strain_on_(0 0 1)": {"strain_%": [-2.0, -1.0, 0.0, 1.0, 2.0], "stress_GPa": [-10.07, -4.84, 0.0, 4.34, 8.03], "volume_change_per_unit_strain": 1.4, "lowest_form": {"mean_distance_from_As_to_its_1_nearest_O_Å": [1.886, 1.871, 1.873, 1.879, 1.884]}, "saddle": {"mean_distance_from_As_to_its_1_nearest_O_Å": [1.912, 1.886, 1.869, 1.868, 1.867]}, "barrier_eV": [0.54, 0.56, 0.635, 0.769, 0.988]}, "uniaxial_stress_along_[1 0 0]": {"strain_%": [-1.0, 0.0, 1.0], "stress_GPa": [-3.23, 0.0, 3.01], "volume_change_per_unit_strain": 0.53, "lowest_form": {"mean_distance_from_As_to_its_1_nearest_O_Å": [1.873, 1.873, 1.874]}, "saddle": {"mean_distance_from_As_to_its_1_nearest_O_Å": [1.867, 1.869, 1.869]}, "barrier_eV": [0.643, 0.635, 0.635]}}, "run_times": ["r²SCAN relaxation and search for lower states of the perfect supercell, in the DFT code (144 atoms): 185 s on 8 vCPUs (AMD EPYC).", "r²SCAN relaxation and search for lower states, in the DFT code (145 atoms): 405 s on 8 vCPUs (AMD EPYC).", "r²SCAN relaxations and searches for lower states under strain of the perfect supercell, in the DFT code, 3 runs (144 atoms): 378 to 863 s each on 8 vCPUs (AMD EPYC).", "r²SCAN relaxations and searches for lower states under strain, in the DFT code (145 atoms): 3,292 s on 8 vCPUs (AMD EPYC).", "r²SCAN saddle search and search for lower states, in the DFT code (145 atoms): 1,558 s on 8 vCPUs (AMD EPYC).", "r²SCAN saddle searches and searches for lower states under strain, in the DFT code (145 atoms): 5,036 s on 8 vCPUs (AMD EPYC).", "HSE06 relaxation and search for lower states of the perfect supercell, in the DFT code (144 atoms): 38 s on one H100.", "HSE06 relaxation and search for lower states, in the DFT code (145 atoms): 48 s on one H200.", "HSE06 saddle search and search for lower states, in the DFT code (145 atoms): 47 s on one H200.", "PBEsol relaxation and search for lower states of the perfect supercell, in the DFT code (144 atoms): 92 s on 8 vCPUs (AMD EPYC).", "PBEsol relaxation and search for lower states, in the DFT code (145 atoms): 198 s on 8 vCPUs (AMD EPYC).", "PBEsol saddle search and search for lower states, in the DFT code (145 atoms): 186 s on 8 vCPUs (AMD EPYC)."]}